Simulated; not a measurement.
{"formula": "Mo2Fe3Co", "space_group": "P6_3/mmc", "property": "optical response and colour of a metal", "method": {"name": "r²SCAN", "program": "dft", "known_error": "In our tests on 21 metals, its reflectance near 633 nm missed the measured one by 4 percentage points in the median, but by 19 to 28 in copper, TiN and AuAl₂, and in an earlier test by 38 in VN."}, "notes": ["The spectrum is that of independent particles, without local fields or spin–orbit coupling. The free electrons' damping isn't calculated, but taken as 0.1 eV. The transitions between bands are smeared by 0.1 eV, and their lifetimes, which would smooth peaks and dips, are left out.", "A reflectance is a flat surface's at normal incidence, and the colour is that of its mirror reflection in daylight. They and ε are means over polarisations. The film is free-standing and has that mean ε, and the sunlight is AM1.5G. The sphere is far smaller than the wavelength, and a value for a range is a mean over photon energy.", "These are the figures of the magnetic order that is given, and can change much with that order. The plasma energy and colour can be far off if the moments are false.", "The lowest plasmon is taken as the first energy at which ε₁ rises through zero with an ε₂ under 2, or under 5 if that zero is sharp. The strongest peak of energy loss can lie far higher. Over 8 eV ε₁ often grazes zero, so the plasmon can be many eV wide, and another zero could have counted. Its energy hasn't been tested against measurement.", "The remaining notes are on the crystal's structure and ground state.", "r²SCAN puts the magnetic metals Cr, Fe and Co too low in energy beside many of their compounds, so one that has been made can seem unstable, most of all where that element is among its competing phases.", "r²SCAN can give a metal moments that are too large, or that the real one lacks, and can choose the wrong order."], "values": {"unscreened_plasma_energy_of_free_electrons_eV": 2.91, "least_unscreened_plasma_energy_over_polarisations_eV": 2.77, "polarisation_of_plasmon_and_onset": "along c", "lowest_plasmon_eV": 9.65, "interband_onset_eV": null, "reflectance_percent": {"450 nm": 62, "550 nm": 61, "633 nm": 61, "650 nm": 61}, "permittivity_at_633_nm": {"ε1": 4.0, "ε2": 36}, "interband_ε2": {"0.5 eV": 86, "0.75 eV": 60, "1 eV": 43, "1.25 eV": 36, "1.5 eV": 40, "2 eV": 36, "3 eV": 22, "5 eV": 9.3}, "colour_CIELAB": {"L*": 83, "a*": 1, "b*": 0, "C*": 1}, "sunlight_absorbed_by_an_opaque_piece_percent": 38, "daylight_through_a_10_nm_film_percent": 12, "width_of_hyperbolic_range_eV": 0.0, "absorption_of_a_small_sphere_in_water_um2_per_um3": {"400 to 700 nm": 9.1, "700 to 1350 nm": 3.3}, "mean_interband_ε2_from_800_to_2500_nm": 49}, "structure": {"cell": {"a": 4.795, "c": 7.734}, "sites": [["Mo", "4f", "1/3", "2/3", 0.0592], ["Fe", "6h", 0.8308, 0.6616, 0.25], ["Co", "2a", 0, 0, 0]], "relaxed_in": "r²SCAN", "starting_structure": "a calculated one from the Alexandria database"}, "ground_state": {"method": "r²SCAN", "program": "dft", "energy_above_hull_meV_per_atom": 198, "magnetic_order": "ferromagnetic"}, "notes_on_the_results": {"notes": ["The free electrons' plasma energy is 2.91 eV (2.8 across c and 3.2 along c). The plasmon is given for light polarised along c, where the crystal conducts best. That polarisation's ε₁ first rises through zero at 0.81 eV, but with an ε₂ of 48 that is too damped to count as a plasmon. The lowest zero that is sharp, or has little loss, is the plasmon at 9.65 eV.", "Up to 8 eV, the mean ε₂ of the transitions between bands has a local peak of 21 at 4.0 eV. For light polarised along c, the ε₂ of the transitions between bands is already over 1 at 0.3 eV, the lowest energy that is looked at, so no onset is given. A clear window, in which it stays under 1 just above the plasmon, is looked for only where the plasmon lies under 5 eV.", "The absorption of a small sphere of it in water has no strong, clear peak between 0.5 and 5 eV, but rises to 43 μm² per μm³ by 5 eV. The sphere's plasmon needs ε₁ near −3.5 and a small ε₂.", "From 2.27 eV to 2.44 eV, ε₁ is negative for one polarisation and positive for another, and that is the widest of several such stretches. But to count as hyperbolic it has to be larger in size than ε₂ in both, and no such range is 0.05 eV wide. Within that stretch it comes nearest at 2.36 eV, where ε is 0.76 + 29i across c and −1.8 + 32i along c."]}, "run_times": {"this_property": ["r²SCAN single point with independent-particle optics (12 atoms, 756 k-points, 215 bands, k·p interpolation between the k-points, spin-polarised): 2.5 min on 16 vCPUs (Intel Xeon)."]}}